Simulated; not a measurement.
{"formula": "K2ZnSn2Se6", "space_group": "P4/ncc", "property": "a calculation that gave no result", "of": "a U for most anions' p and metals' d shells, and the gap", "method": {"name": "ACBN0, starting from the crystal as relaxed in r²SCAN+rVV10", "program": "Octopus 16.4", "in_general": "ACBN0 gives most anions' p shells and most metals' filled or filling d shells a U, from their Hartree–Fock energy, self-consistently in PBEsol without spin–orbit coupling. Its orbitals aren't orthogonalised, which can change gaps by 1 eV. A magnet starts from its ground state's order, and its orbitals' states aren't searched. On 67 crystals, four magnetic, our tests missed measured gaps by 0.5 eV on average, and by up to 2.4. Our own scripts read the gaps from them."}, "notes": ["Its times may leave out other runs that it had begun."], "structure": {"origin_choice": 2, "cell": {"a": 8.144, "c": 19.582}, "sites": [["K", "4c", 0.25, 0.25, 0.0242], ["K", "4c", 0.25, 0.25, 0.324], ["Zn", "4b", 0.75, 0.25, 0], ["Sn", "8e", 0.75, 0.25, 0.1613], ["Se", "8f", 0.0838, 0.9162, 0.25], ["Se", "16g", 0.0701, 0.5924, 0.0806]], "relaxed_in": "r²SCAN+rVV10", "starting_structure": "a measured one from the Crystallography Open Database"}, "notes_on_the_results": {"notes": ["The calculation was stopped at our limit on time or memory, which doesn't show that ACBN0 fails here."]}, "run_times": {"this_calculation": ["Octopus, PBEsol ACBN0 self-consistent DFT+U ground state, unfinished (44 atoms, 2×2×2 k-mesh, 48×48×116 real-space grid): 9.8 h on 60 vCPUs (Intel Xeon)."]}}